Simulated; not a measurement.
{"formula": "Sr2CaPt4In3", "space_group": "P-4m2", "property": "relaxed structure and formation energy", "method": {"name": "r²SCAN", "program": "our DFT code", "known_error": "On alloys and other crystals with few anions or none in our tests, it missed measured formation enthalpies by 0.05 eV per atom and volumes by 1.5% on average. Its competing phases and elements may have used any of our builds. Put on one zero, their energies agreed within 0.13 meV per atom in nine of ten, but about one magnetic run in fifty ended in another state."}, "notes": ["A learned potential took the relaxation's first steps, and DFT finished it. No distortion of lower symmetry was looked for, except any that an order of spins or orbitals brings, so the crystal may be unstable against one.", "The values with spin–orbit coupling rest on a further run, with no atom moved. All the others leave it out. In our tests on six compounds, our DFT code and VASP differed by 0.01 eV per atom on average in the coupling's effect on the formation energy.", "The hull is built from a list of measured and predicted phases of these elements, in the same method. Most of those were relaxed by a learned potential and then loosely by DFT, which in a few left the potential's cell as it was.", "In our tests the cohesive energies of 22 transition metals missed by 0.4 eV per atom on average, and a compound carries its elements' errors in proportion.", "The states at the Fermi level are averaged over about 0.1 eV.", "A label such as Pt1 counts that element's sites, in the structure's order.", "The formation energy is relative to fcc Sr (ferromagnetic in r²SCAN, unlike the real metal; the moments lower that metal by about 8 meV per Sr atom), fcc Ca, fcc Pt and tetragonal In.", "Our list of phases has no other structure of this formula, so none was compared."], "values": {"formation_energy_eV_per_atom": -0.811, "energy_above_hull_meV_per_atom": 86, "cohesive_energy_eV_per_atom": 4.37, "band_gap_eV": 0.0, "states_at_fermi_level_per_eV_per_atom": 0.5, "unenhanced_sommerfeld_coefficient_mJ_per_K2_per_mol_of_atoms": 1.18, "density_g_per_cm3": 9.2, "volume_Å3_per_atom": 24.19, "magnetic_order": "none", "formation_energy_with_spin_orbit_eV_per_atom": -0.774, "band_gap_with_spin_orbit_eV": 0.0, "states_at_fermi_level_with_spin_orbit_per_eV_per_atom": 0.52, "dimensions_of_bonding": 3, "is_polar": false, "nearest_neighbours_Å": {"Pt–In": 2.66, "Ca–Pt": 2.83, "Sr–Pt": 3.44}, "neighbours": {"Sr": "8 Pt (4 at 3.44 and 4 at 3.59 Å), 7 In (4 at 3.48, 2 at 3.87 and 1 at 3.90 Å) and 2 Ca at 3.87 Å", "Ca": "4 Pt at 2.83 Å, 4 In at 3.27 Å and 4 Sr at 3.87 Å [distorted cuboctahedron]", "Pt1 and Pt2": "4 In at 2.68 Å, 4 Pt at 3.27 Å and 4 Sr at 3.44 Å [distorted cuboctahedron]", "Pt3": "3 In (1 at 2.66 and 2 at 2.83 Å), 2 Ca at 2.83 Å and 4 Sr at 3.59 Å", "In1": "4 Pt at 2.83 Å, 4 Ca at 3.27 Å and 4 Sr at 3.87 Å [distorted cuboctahedron]", "In2": "5 Pt (1 at 2.66 and 4 at 2.68 Å) and 4 Sr at 3.48 Å"}, "lowest_mixture_of_other_formulas": [{"formula": "SrPtIn", "space_group": "Pnma", "share_of_atoms": 0.4, "formation_energy_eV_per_atom": -0.882, "structure_is_from": "the Materials Project"}, {"formula": "Sr2Pt3In4", "space_group": "P-62m", "share_of_atoms": 0.3, "formation_energy_eV_per_atom": -0.817, "structure_is_from": "the Materials Project"}, {"formula": "CaPt2", "space_group": "Fd-3m", "share_of_atoms": 0.2, "formation_energy_eV_per_atom": -1.024, "structure_is_from": "the Materials Project"}, {"formula": "CaPtIn", "space_group": "Pnma", "share_of_atoms": 0.1, "formation_energy_eV_per_atom": -0.944, "structure_is_from": "the Materials Project"}], "energy_above_that_mixture_meV_per_atom": 86}, "structure": {"cell": {"a": 4.629, "c": 11.286}, "sites": [["Sr", "2g", 0, 0.5, 0.2743], ["Ca", "1a", 0, 0, 0], ["Pt", "1c", 0.5, 0.5, 0.5], ["Pt", "1d", 0, 0, 0.5], ["Pt", "2g", 0, 0.5, 0.856], ["In", "1b", 0.5, 0.5, 0], ["In", "2g", 0, 0.5, 0.6201]], "relaxed_in": "r²SCAN", "before_relaxation": {"source": "a calculated one from the Alexandria database", "space_group": "P-4m2", "cell": {"a": 4.631, "c": 11.499}, "sites": [["Sr", "2g", 0, 0.5, 0.2739], ["Ca", "1a", 0, 0, 0], ["Pt", "1c", 0.5, 0.5, 0.5], ["Pt", "1d", 0, 0, 0.5], ["Pt", "2g", 0, 0.5, 0.8552], ["In", "1b", 0.5, 0.5, 0], ["In", "2g", 0, 0.5, 0.6217]]}}, "notes_on_the_results": {"notes": ["No lower state came from starting with parallel or opposed spins."]}, "run_times": {"relaxation_and_ground_state": ["The learned potential PET-MAD, first guess at the structure, which DFT may not use (10 atoms): 11 s on 4 vCPUs (AMD EPYC).", "Our DFT code, r²SCAN single point, 8 runs: from 12 s (10 atoms, 128 k-points, light settings) to 46 s (20 atoms, 64 k-points, spin-polarised, light settings) on 4 vCPUs (AMD EPYC), summing to 3.1 min.", "Our DFT code, r²SCAN single point, 2 runs (20 atoms, 64 k-points, spin-polarised, light settings): 20 to 38 s each on 16 vCPUs (AMD EPYC).", "Our DFT code, r²SCAN relaxation (10 atoms, 192 k-points, 6 steps): 17 s on 16 vCPUs (AMD EPYC).", "Our DFT code, r²SCAN single point with band energies (10 atoms, 196 k-points, bands at 101 k-points): 16 s on 16 vCPUs (AMD EPYC).", "Our DFT code, r²SCAN single point with density of states (10 atoms, 147 k-points, 1,176-point k-mesh for the density of states): 15 s on 16 vCPUs (AMD EPYC).", "Our DFT code, r²SCAN+SOC single point with density of states (10 atoms, 147 k-points, 1,176-point k-mesh for the density of states): 51 s on 16 vCPUs (AMD EPYC).", "Together these used 55 vCPU-minutes."]}}